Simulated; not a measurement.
{"formula": "Y2AuSi2", "space_group": "P4/mbm", "property": "orbital make-up of the electronic states", "method": {"name": "r²SCAN, with Löwdin's projections of the states", "program": "our DFT code", "known_error": "In our tests on 61 crystals, our DFT code and VASP agreed within 0.05 eV on a centre and 1 point on a share nine times in ten, but another choice of orbitals often changes a share by 10 to 60% of itself, and typically moves a centre by 0.1 eV, or by 0.3 for an early metal's d and 0.7 for a metal's p."}, "notes": ["Our DFT code projects the states on free atoms' orbitals, made orthogonal by Löwdin's method, and our own script averages over energy, so counts and shares are approximate.", "A shell's centre is the mean energy of the middle 80% of its filled states, over all its element's atoms, and its marks are the means around their 10% and 90% points. Its count includes its share of the bonds, so a formally empty shell has one too.", "Energies are from the Fermi level, and states are counted down to −12 eV, or −17 for Y 4d and Si 3p. A shell may have gaps between its marks, so its centre is a mean and needn't be a level. Weight in a distant band can pull a mark far out, and the centre too.", "Densities of states are of both spins, and are converged to about 5%, except beside narrow peaks and in dips. Those at the Fermi level are averaged over about 0.1 eV, so beside a steep edge they take in its tail.", "The rest of the states lies in shells that aren't named, such as most elements' outer s, or in no orbital, as between the atoms. Most metals' empty p shells aren't projected on, so their neighbours' counts and shares take in part of that weight.", "The d shell of Y is wide enough to take in part of the neighbours' states, so its weight in the filled states and at the Fermi level can be too high.", "These states are calculated without spin–orbit coupling, which would split Au 5d."], "structure": {"cell": {"a": 6.858, "c": 4.319}, "sites": [["Y", "4g", 0.1752, 0.6752, 0], ["Au", "2b", 0, 0, 0.5], ["Si", "4h", 0.3767, 0.8767, 0.5]], "relaxed_in": "r²SCAN", "starting_structure": "a calculated one from the Alexandria database"}, "values": {"filled_shells": {"Y 4d": {"electrons_per_atom": 2.2, "centre_eV": -2.32, "lower_mark_eV": -7.1, "upper_mark_eV": -0.3}, "Au 5d": {"electrons_per_atom": 9.5, "centre_eV": -4.98, "lower_mark_eV": -5.9, "upper_mark_eV": -3.6}, "Si 3p": {"electrons_per_atom": 3.0, "centre_eV": -3.04, "lower_mark_eV": -6.4, "upper_mark_eV": -0.8}}, "states_at_the_fermi_level_per_eV_per_atom": 0.46, "mean_states_per_eV_per_atom_in_ranges_from_the_fermi_level": {"−1.5 to 0 eV": 0.54, "−0.3 to 0 eV": 0.52, "0 to 0.3 eV": 0.4, "0 to 1.5 eV": 0.29}, "shares_at_the_fermi_level_percent": {"Y 4d": 62, "Si 3p": 18, "Au 5d": 6, "the rest": 14}, "states_at_the_fermi_level_per_eV_per_atom_of_its_element": {"Y 4d": 0.71, "Au 5d": 0.13, "Si 3p": 0.2}}, "ground_state": {"method": "r²SCAN", "program": "our DFT code", "energy_above_hull_meV_per_atom": 67, "magnetic_order": "none"}, "notes_on_the_results": {"notes": ["Within 1.5 eV of the Fermi level the density of states, per eV and atom and averaged over about 0.1 eV, is highest (0.74) at −0.65 eV. It stays above half of that from −1.78 to +0.23 eV, which reaches beyond those 1.5 eV. Within 1.5 eV of the Fermi level it is lowest (0.15) at +0.60 eV.", "The remaining notes are on the crystal's structure and ground state.", "Another structure of this formula, one from Alexandria in space group C2/m, lies 24 meV per atom below the crystal."]}, "run_times": {"this_property": ["Our DFT code, r²SCAN single point with density of states (10 atoms, 200 k-points, 1,500-point k-mesh for the density of states): 13 s on 16 vCPUs (AMD EPYC)."]}}